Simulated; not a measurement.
{"material": "amorphous SiO₂/largely crystalline HfO₂ with an oxide layer of 50% Be and 50% C, at 3.6×10¹⁴ cations/cm²", "family": "thinner and thicker dipole layers between amorphous silica and largely crystalline hafnia", "design": {"dopant": "Be", "codopant": "C", "share": 50, "cations": 4}, "added_cations_1e14_per_cm2": {"Be": 1.81, "C": 1.81}, "method": "Learned potentials made this structure. NEP89 quenched the two films, and PET-MAD relaxed them, and then, with every mass set to 25 u, melted the middle of the stack at 5000 K, held it at 3200 K for 4.5 ps, cooled it to 1400 K in 9 ps and then to 100 K, and relaxed it. r²SCAN at 500 eV (PAW, Γ point, dipole correction) then relaxed it for up to 12 steps, towards 0.12 eV/Å. Atoms tagged 0 stayed where the potentials put them, and those tagged 2 moved as one body. The undoped stacks' and crystalline oxides' values were calculated beforehand in the DFT code, with the same PAW files. A threshold shift is the vacuum step of a blank, which is the same stack with a layer of HfO₂, less this stack's. In trials with C alone, at eight cations a cell, no chain of bonds joined the silica to the hafnia in 12 of 16 cells. The shift of such a cell is that of two separate faces with the oxide between them, and not of a bonded gate stack. About half of the carbon was free CO₂. The blank's layer has as many cations as this one. What HSE06 adds to the blank is taken from a blank with eight. No cell was tested for whether bonds still join the silica to the hafnia.", "check_against_measurements": "At this dose the method failed its check. With La, Al and Y, mean shifts from the blank were 0.165 V off, where predicting no shift gives 0.166, though the three came out in the measured order. From the stack with no layer, which wasn't the check's zero, they were 0.05 V off. The measured values were interpolated or scaled from other doses, and the other elements and quantities are unchecked at this one. No measured shift was compared for Be. No measured shift was compared for C.", "limits": "There is no silicon channel, gate metal or fixed charge, and the layer was put at the interface by hand. The potentials have no explicit long-range electrostatics. PET-MAD's energies favour large dipoles more than r²SCAN's do, so it probably exaggerates differences between layers. The slab's free faces can set its gap. The melt's height is fixed by an assumed volume for each oxide, which the added thickness mostly repeats.", "note": "This is one small glass. Its step scatters from glass to glass by 0.6 to 1.2 V, depending on the layer, so only the mean of many is a prediction. A state's shares are as the DFT code divides it among the atoms, and another division would give other shares.", "zero_of_the_shifts": "The blank only adds HfO₂ to HfO₂, which should shift nothing, yet its vacuum step lies 0.21 ± 0.05 V from that of the stack with no layer, for an unknown cause. So the zero of these shifts is unsure by about that much, and those from the blank were mostly more negative than the measured ones. This layer's mean shift is negative from the blank and positive from the stack with no layer, so the calculation doesn't show which way it moves a threshold.", "threshold_shift_of_all_cells_V": {"mean": -0.078, "standard_error": 0.097, "cells": 120, "mean_from_the_stack_with_no_layer": 0.145}, "r2SCAN": {"vacuum_step_hafnia_less_silica_eV": -1.565, "slab_gap_eV": 4.178, "highest_filled_state_shares": {"Si": 0.0, "O": 0.95, "Hf": 0.04, "C": 0.01, "Be": 0.0}, "lowest_empty_state_shares": {"Si": 0.0, "O": 0.39, "Hf": 0.6, "C": 0.0, "Be": 0.01}, "threshold_shift_V": -0.298, "largest_force_left_eV_per_angstrom": 0.091, "dopants": {"Be": {"effective_coordination_number": 3.35, "oxygen_bond_angstrom": 1.589, "share_of_its_oxygens_on_Si": 0.14, "share_of_its_oxygens_on_Hf": 1.0}, "C": {"effective_coordination_number": 2.96, "oxygen_bond_angstrom": 1.278, "share_of_its_oxygens_on_Si": 0.17, "share_of_its_oxygens_on_Hf": 0.83}}, "Si_O_Si_bridges": 46, "oxygens_on_one_Si": 4, "O_O_bonds": 0}, "structure_from_the_learned_potentials": {"cell_angstrom": [10.5, 10.5, 28.0], "elements": "Si O Si O O O O O O Si O O O O Si Si O Si O Si O O O O Si O Si Si O O Si O O Si Si Si O O O Si O Si O O O Si Si Si Si O O O O O O O O O O O Si Si O O Si O O Si O O O O Hf O O O O O O O O O O O Hf Hf Hf O Hf O O O O O Hf Hf O O Hf O Hf O O O Hf O O O O Hf Hf O O Hf O O O O Hf Hf O O Hf Hf O O Hf O O Hf O O O Hf Hf O O O Hf O Hf O Hf O O C O Be O O C Be O O", "tags": "1110101011001010111000011000011000001001101011011110011011100010000111001111212221121112122211122121222212112221222121112112111221111221122122221111111111", "positions_angstrom": [[4.444, 9.148, 12.126], [9.988, 1.327, 10.466], [2.979, 6.512, 12.741], [9.895, 1.526, 6.342], [3.624, 5.167, 12.122], [2.95, 8.216, 5.619], [2.662, 6.351, 14.367], [3.954, 6.67, 9.044], [8.245, 2.544, 12.45], [9.579, 1.707, 12.037], [7.539, 0.433, 5.573], [5.524, 9.154, 5.544], [1.629, 7.016, 11.981], [8.316, 4.594, 7.985], [6.97, 8.78, 10.852], [4.426, 3.384, 8.867], [3.143, 2.75, 12.835], [7.219, 4.527, 9.142], [1.941, 1.736, 10.804], [0.412, 2.685, 6.884], [1.203, 8.597, 7.531], [1.874, 0.763, 8.509], [1.94, 2.366, 6.468], [7.475, 5.936, 9.881], [8.274, 6.215, 11.258], [10.326, 4.081, 6.32], [7.068, 9.426, 6.015], [8.041, 10.284, 8.614], [0.317, 2.795, 8.513], [6.039, 8.077, 9.726], [1.796, 1.927, 12.426], [9.375, 7.399, 7.565], [2.1, 6.208, 7.114], [9.219, 7.242, 5.947], [4.06, 9.236, 6.274], [2.875, 1.327, 7.319], [0.334, 2.628, 12.577], [3.12, 4.274, 8.539], [8.546, 5.795, 5.622], [7.219, 3.66, 11.945], [6.048, 9.307, 12.031], [1.636, 7.568, 6.341], [8.043, 7.782, 11.526], [5.764, 4.244, 8.514], [7.338, 3.436, 10.332], [4.211, 3.643, 11.989], [8.265, 1.59, 6.45], [4.492, 8.205, 9.281], [0.65, 6.771, 10.693], [4.35, 3.133, 10.463], [7.696, 10.05, 10.152], [0.289, 7.352, 5.414], [3.415, 0.221, 6.275], [9.865, 5.954, 11.198], [4.057, 7.689, 12.746], [9.588, 9.929, 8.278], [7.689, 5.17, 12.346], [3.839, 9.043, 10.559], [9.365, 0.412, 12.967], [7.849, 1.303, 8.029], [10.303, 8.498, 8.328], [2.657, 5.803, 8.588], [1.467, 5.867, 9.657], [7.112, 9.356, 7.647], [8.732, 4.411, 6.441], [4.313, 8.902, 7.825], [8.168, 8.371, 5.413], [0.873, 1.63, 9.561], [1.748, 0.699, 13.484], [0.129, 8.088, 9.88], [4.19, 2.051, 7.965], [7.878, 3.098, 5.948], [3.69, 0.562, 14.974], [9.491, 3.289, 16.769], [0.78, 5.863, 18.898], [7.869, 8.258, 17.97], [0.725, 4.226, 22.586], [7.696, 3.163, 18.61], [4.226, 4.226, 22.586], [0.726, 9.475, 22.586], [9.478, 1.816, 20.577], [4.858, 2.37, 15.097], [0.812, 0.539, 18.823], [7.726, 9.474, 22.586], [6.848, 9.753, 16.977], [7.776, 4.576, 17.111], [6.046, 6.979, 18.424], [4.227, 9.474, 22.586], [2.408, 7.192, 18.426], [5.977, 9.792, 20.766], [5.975, 1.818, 20.577], [9.477, 9.791, 20.766], [2.138, 6.334, 16.518], [6.703, 3.587, 15.504], [0.641, 4.444, 17.31], [2.476, 8.324, 22.157], [4.223, 7.034, 22.524], [2.5, 3.747, 17.546], [9.477, 3.075, 22.159], [9.437, 5.809, 16.969], [4.227, 5.659, 21.056], [7.728, 4.225, 22.587], [7.729, 7.033, 22.527], [4.228, 1.784, 22.533], [9.418, 7.153, 18.444], [2.476, 4.543, 20.768], [4.887, 10.311, 16.349], [2.34, 1.11, 16.619], [9.477, 4.539, 20.764], [5.977, 3.074, 22.16], [9.477, 8.323, 22.158], [7.682, 0.475, 18.972], [0.726, 7.033, 22.53], [4.228, 0.412, 21.061], [2.471, 7.07, 20.573], [4.156, 6.25, 18.859], [0.727, 1.784, 22.532], [4.258, 0.82, 18.813], [9.004, 0.143, 14.897], [1.132, 9.909, 16.895], [2.478, 1.822, 20.578], [4.108, 10.316, 13.156], [9.393, 1.824, 18.281], [2.476, 3.076, 22.161], [0.485, 8.255, 17.913], [2.846, 9.059, 17.917], [2.342, 2.022, 18.426], [5.978, 4.542, 20.768], [5.977, 7.067, 20.574], [6.184, 1.841, 18.454], [0.484, 3.011, 18.752], [9.828, 0.541, 16.743], [7.197, 1.186, 16.743], [7.728, 0.409, 21.059], [0.726, 5.661, 21.057], [7.636, 9.358, 15.231], [7.748, 5.818, 18.976], [7.727, 1.783, 22.528], [0.728, 0.412, 21.06], [1.227, 4.832, 15.198], [7.729, 5.658, 21.057], [9.48, 7.067, 20.575], [5.976, 8.324, 22.156], [2.478, 9.795, 20.769], [5.296, 3.131, 17.148], [1.99, 5.81, 15.341], [0.069, 9.473, 14.97], [1.348, 9.898, 14.223], [6.366, 5.957, 16.812], [5.722, 3.503, 12.548], [5.624, 3.023, 15.868], [4.218, 9.846, 17.817], [2.426, 9.491, 15.242], [5.404, 8.836, 18.159]]}, "structure_after_r2SCAN": {"cell_angstrom": [10.5, 10.5, 28.0], "elements": "Si O Si O O O O O O Si O O O O Si Si O Si O Si O O O O Si O Si Si O O Si O O Si Si Si O O O Si O Si O O O Si Si Si Si O O O O O O O O O O O Si Si O O Si O O Si O O O O Hf O O O O O O O O O O O Hf Hf Hf O Hf O O O O O Hf Hf O O Hf O Hf O O O Hf O O O O Hf Hf O O Hf O O O O Hf Hf O O Hf Hf O O Hf O O Hf O O O Hf Hf O O O Hf O Hf O Hf O O C O Be O O C Be O O", "tags": "1110101011001010111000011000011000001001101011011110011011100010000111001111212221121112122211122121222212112221222121112112111221111221122122221111111111", "positions_angstrom": [[4.438, 9.087, 12.011], [9.972, 1.3, 10.422], [3.002, 6.468, 12.595], [9.895, 1.526, 6.342], [3.624, 5.169, 11.876], [2.95, 8.216, 5.619], [2.724, 6.123, 14.19], [3.954, 6.67, 9.044], [8.189, 2.48, 12.42], [9.531, 1.668, 11.987], [7.539, 0.433, 5.573], [5.524, 9.154, 5.544], [1.638, 7.036, 11.924], [8.316, 4.594, 7.985], [6.987, 8.746, 10.838], [4.426, 3.384, 8.867], [3.07, 2.824, 12.793], [7.22, 4.521, 9.143], [1.914, 1.768, 10.786], [0.412, 2.685, 6.884], [1.203, 8.597, 7.531], [1.874, 0.763, 8.509], [1.94, 2.366, 6.468], [7.478, 5.917, 9.902], [8.284, 6.185, 11.276], [10.326, 4.081, 6.32], [7.068, 9.426, 6.015], [8.041, 10.284, 8.614], [0.317, 2.795, 8.513], [6.062, 8.045, 9.705], [1.752, 1.949, 12.402], [9.375, 7.399, 7.565], [2.1, 6.208, 7.114], [9.219, 7.242, 5.947], [4.06, 9.236, 6.274], [2.875, 1.327, 7.319], [0.265, 2.596, 12.553], [3.12, 4.274, 8.539], [8.546, 5.795, 5.622], [7.199, 3.641, 11.942], [6.045, 9.251, 12.013], [1.636, 7.568, 6.341], [8.06, 7.759, 11.523], [5.764, 4.244, 8.514], [7.338, 3.43, 10.326], [4.182, 3.63, 11.917], [8.265, 1.59, 6.45], [4.522, 8.178, 9.243], [0.635, 6.764, 10.664], [4.359, 3.034, 10.433], [7.692, 10.033, 10.148], [0.289, 7.352, 5.414], [3.415, 0.221, 6.275], [9.874, 5.927, 11.192], [4.085, 7.638, 12.671], [9.588, 9.929, 8.278], [7.723, 5.129, 12.364], [3.833, 9.009, 10.476], [9.303, 0.331, 12.845], [7.849, 1.303, 8.029], [10.303, 8.498, 8.328], [2.657, 5.803, 8.588], [1.443, 5.861, 9.625], [7.112, 9.356, 7.647], [8.732, 4.411, 6.441], [4.313, 8.902, 7.825], [8.168, 8.371, 5.413], [0.864, 1.627, 9.545], [1.716, 0.682, 13.418], [0.11, 8.091, 9.879], [4.19, 2.051, 7.965], [7.878, 3.098, 5.948], [3.632, 0.318, 14.776], [9.541, 2.857, 16.441], [0.78, 5.45, 18.563], [7.848, 7.806, 17.665], [0.726, 3.788, 22.237], [7.715, 2.705, 18.268], [4.228, 3.789, 22.237], [0.727, 9.038, 22.238], [9.479, 1.379, 20.228], [4.912, 2.034, 14.748], [0.822, 0.151, 18.531], [7.728, 9.036, 22.237], [6.839, 9.289, 16.648], [7.818, 4.148, 16.768], [6.039, 6.51, 18.064], [4.229, 9.037, 22.237], [2.413, 6.804, 18.115], [5.978, 9.354, 20.418], [5.976, 1.381, 20.228], [9.479, 9.354, 20.417], [2.065, 5.895, 16.268], [6.801, 3.181, 15.125], [0.683, 4.044, 16.959], [2.477, 7.887, 21.808], [4.224, 6.597, 22.175], [2.529, 3.323, 17.169], [9.479, 2.637, 21.81], [9.455, 5.394, 16.614], [4.228, 5.222, 20.707], [7.73, 3.788, 22.238], [7.73, 6.595, 22.178], [4.229, 1.347, 22.184], [9.425, 6.72, 18.097], [2.478, 4.106, 20.419], [4.891, 9.996, 16.076], [2.281, 0.734, 16.346], [9.479, 4.101, 20.415], [5.978, 2.637, 21.811], [9.479, 7.886, 21.809], [7.646, 0.023, 18.595], [0.728, 6.595, 22.182], [4.229, -0.025, 20.712], [2.472, 6.633, 20.224], [4.146, 5.806, 18.513], [0.729, 1.346, 22.183], [4.267, 0.391, 18.488], [8.885, -0.101, 14.728], [1.104, 9.501, 16.55], [2.48, 1.384, 20.23], [4.009, 10.314, 12.899], [9.442, 1.437, 17.996], [2.478, 2.639, 21.812], [0.471, 7.851, 17.584], [2.838, 8.653, 17.558], [2.345, 1.634, 18.13], [5.979, 4.104, 20.42], [5.979, 6.63, 20.226], [6.209, 1.391, 18.088], [0.522, 2.649, 18.442], [9.821, 0.105, 16.54], [7.283, 0.723, 16.301], [7.729, -0.028, 20.71], [0.728, 5.224, 20.708], [7.675, 8.917, 14.94], [7.761, 5.356, 18.622], [7.728, 1.345, 22.18], [0.73, -0.026, 20.711], [1.284, 4.487, 14.798], [7.73, 5.221, 20.708], [9.481, 6.63, 20.226], [5.978, 7.887, 21.808], [2.479, 9.358, 20.42], [5.417, 2.733, 16.79], [2.004, 5.469, 15.044], [0.035, 9.286, 14.655], [1.3, 9.766, 13.942], [6.394, 5.512, 16.451], [5.683, 3.551, 12.506], [5.713, 2.649, 15.502], [4.217, 9.422, 17.471], [2.4, 9.192, 14.872], [5.355, 8.34, 17.76]]}, "run_times": ["melt and quench of 2 cells with the learned potential PET-MAD, 64 runs (154 atoms): 2,190 to 4,213 s each on 4 vCPUs (AMD EPYC, Intel Xeon).", "r²SCAN relaxation, 121 runs (154 atoms): 111 to 4,008 s each on 16 vCPUs (AMD EPYC, Intel Xeon).", "HSE06 single point, 4 runs (154 atoms): 328 to 388 s each on 16 vCPUs (AMD EPYC)."]}